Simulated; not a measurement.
{"formula": "EuIr2Ga8", "space_group": "Pbam", "property": "orbital make-up of the electronic states", "method": {"name": "r²SCAN, with Löwdin's projections of the states", "program": "our DFT code", "known_error": "In our tests on 61 crystals, our DFT code and VASP agreed within 0.05 eV on a centre and 1 point on a share nine times in ten, but another choice of orbitals often changes a share by 10 to 60% of itself, and typically moves a centre by 0.1 eV, or by 0.3 for an early metal's d and 0.7 for a metal's p."}, "notes": ["Our DFT code projects the states on free atoms' orbitals, made orthogonal by Löwdin's method, and our own script averages over energy, so counts and shares are approximate.", "A shell's centre is the mean energy of the middle 80% of its filled states, over all its element's atoms, and its marks are the means around their 10% and 90% points. Its count includes its share of the bonds, so a formally empty shell has one too.", "Energies are from the Fermi level, and states are counted down to −12 eV, or −17 for Eu 5d, Ga 4s and Ga 4p. A shell may have gaps between its marks, so its centre is a mean and needn't be a level. Weight in a distant band can pull a mark far out, and the centre too.", "Densities of states are of both spins, and are converged to about 5%, except beside narrow peaks and in dips. Those at the Fermi level are averaged over about 0.1 eV, so beside a steep edge they take in its tail.", "The rest of the states lies in shells that aren't named, such as most elements' outer s, or in no orbital, as between the atoms. Most metals' empty p shells aren't projected on, so their neighbours' counts and shares take in part of that weight.", "The d shell of Eu is wide enough to take in part of the neighbours' states, so its weight in the filled states and at the Fermi level can be too high.", "These states are calculated without spin–orbit coupling, which would split Eu 4f and Ir 5d.", "The remaining notes are on the crystal's structure and ground state.", "r²SCAN puts Eu's filled 4f levels too high, which narrows the gap of a compound of divalent Eu or closes it, and its volume can be 5% too small.", "r²SCAN can choose the wrong magnetic order in a metal."], "caution": "The crystal's structure or ground state is in some doubt; see the notes after the results.", "structure": {"cell": {"a": 12.579, "b": 14.7, "c": 4.137}, "sites": [["Eu", "4g", 0.1537, 0.1805, 0], ["Ir", "4g", 0.0347, 0.5986, 0], ["Ir", "4g", 0.1559, 0.9055, 0], ["Ga", "2a", 0, 0, 0], ["Ga", "2d", 0, 0.5, 0.5], ["Ga", "4g", 0.1045, 0.7484, 0], ["Ga", "4g", 0.1583, 0.4576, 0], ["Ga", "4h", 0.0221, 0.8668, 0.5], ["Ga", "4h", 0.05, 0.314, 0.5], ["Ga", "4h", 0.1687, 0.6235, 0.5], ["Ga", "4h", 0.1697, 0.0144, 0.5], ["Ga", "4h", 0.2425, 0.8214, 0.5]], "relaxed_in": "r²SCAN", "starting_structure": "a calculated one from the Materials Project"}, "values": {"filled_shells": {"Eu 5d": {"electrons_per_atom": 1.9, "centre_eV": -3.79, "lower_mark_eV": -8.5, "upper_mark_eV": -0.9}, "Eu 4f": {"electrons_per_atom": 6.9, "centre_eV": -0.53, "lower_mark_eV": -0.8, "upper_mark_eV": -0.4}, "Ir 5d": {"electrons_per_atom": 8.0, "centre_eV": -3.72, "lower_mark_eV": -6.1, "upper_mark_eV": -1.6}, "Ga 4s": {"electrons_per_atom": 1.0, "centre_eV": -6.94, "lower_mark_eV": -10.4, "upper_mark_eV": -2.8}, "Ga 4p": {"electrons_per_atom": 2.0, "centre_eV": -4.14, "lower_mark_eV": -9.0, "upper_mark_eV": -0.9}}, "states_at_the_fermi_level_per_eV_per_atom": 0.2, "mean_states_per_eV_per_atom_in_ranges_from_the_fermi_level": {"−1.5 to 0 eV": 0.73, "−0.3 to 0 eV": 0.34, "0 to 0.3 eV": 0.16, "0 to 1.5 eV": 0.28}, "shares_at_the_fermi_level_percent": {"Ga 4p": 46, "Eu 4f": 18, "Ir 5d": 16, "Ga 4s": 10, "Eu 5d": 6, "the rest": 4}, "states_at_the_fermi_level_per_eV_per_atom_of_its_element": {"Eu 5d": 0.13, "Eu 4f": 0.4, "Ir 5d": 0.17, "Ga 4s": 0.026, "Ga 4p": 0.13}}, "ground_state": {"method": "r²SCAN", "program": "our DFT code", "energy_above_hull_meV_per_atom": 4, "magnetic_order": "antiferromagnetic", "kind_of_order_is_decided_in_this_method": false}, "notes_on_the_results": {"notes": ["Within 1.5 eV of the Fermi level the density of states, per eV and atom and averaged over about 0.1 eV, is highest (2.31) at −0.50 eV. It stays above half of that from −0.68 to −0.38 eV. Within 1.5 eV of the Fermi level it is lowest (0.15) at +0.15 eV.", "The remaining notes are on the crystal's structure and ground state.", "The magnetic order is undecided, since the lowest states are too close to rank with confidence."]}, "run_times": {"this_property": ["Our DFT code, r²SCAN single point with density of states (44 atoms, 81 k-points, 480-point k-mesh for the density of states, spin-polarised): 53 min on 16 vCPUs (Intel Xeon)."]}}